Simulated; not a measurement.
{"formula": "SnSb2F8", "space_group": "C2/m", "property": "relaxed structure and formation energy", "method": {"name": "r²SCAN+rVV10", "program": "our DFT code", "known_error": "On crystals of molecules or chains in our tests, it missed measured formation enthalpies by 0.07 eV per atom and volumes by 3% on average; but in 131 F-rich crystals, r²SCAN+rVV10, mostly without a U, made every volume smaller than the measured one, by 6% on average. Its competing phases and elements may have used any of our builds. Put on one zero, their energies agreed within 0.13 meV per atom in nine of ten, but about one magnetic run in fifty ended in another state."}, "notes": ["The values with spin–orbit coupling rest on a further run, with no atom moved. All the others leave it out. In our tests on six compounds, our DFT code and VASP differed by 0.01 eV per atom on average in the coupling's effect on the formation energy.", "The hull is built from a list of measured and predicted phases of these elements, in the same method. Most of those were relaxed by a learned potential and then loosely by DFT, which in a few left the potential's cell as it was.", "A label such as F1 counts that element's sites, in the structure's order.", "Our list of phases has no other structure of this formula, so none was compared.", "The gap of a halide in r²SCAN+rVV10 is typically 25 to 35% too narrow, by our tests."], "structure": {"cell": {"a": 10.718, "b": 7.467, "c": 4.637, "beta": 103.31}, "sites": [["Sn", "2a", 0, 0, 0], ["Sb", "4i", 0.3069, 0, 0.5377], ["F", "4i", 0.1239, 0, 0.657], ["F", "4i", 0.4077, 0, 0.222], ["F", "8j", 0.1968, 0.1746, 0.2509]], "relaxed_in": "r²SCAN+rVV10", "before_relaxation": {"source": "a calculated one from the Alexandria database", "space_group": "C2/m", "cell": {"a": 10.668, "b": 7.625, "c": 5.076, "beta": 102.62}, "sites": [["Sn", "2a", 0, 0, 0], ["Sb", "4i", 0.3019, 0, 0.5376], ["F", "4i", 0.1289, 0, 0.6955], ["F", "4i", 0.4007, 0, 0.2395], ["F", "8j", 0.1836, 0.1737, 0.2837]]}}, "values": {"formation_energy_eV_per_atom": -2.376, "energy_above_hull_meV_per_atom": 120, "cohesive_energy_eV_per_atom": 3.84, "band_gap_eV": 3.52, "gap_is_direct": true, "least_direct_gap_eV": 3.52, "density_g_per_cm3": 4.73, "volume_Å3_per_atom": 16.41, "magnetic_order": "none", "formation_energy_with_spin_orbit_eV_per_atom": -2.363, "band_gap_with_spin_orbit_eV": 3.48, "least_direct_gap_with_spin_orbit_eV": 3.48, "dimensions_of_bonding": 1, "is_polar": false, "nearest_neighbours_Å": {"Sb–F": 2.01, "Sn–F": 2.29}, "neighbours": {"Sn": "6 F (2 at 2.29 and 4 at 2.52 Å)", "Sb": "6 F (4 at 2.01 to 2.16 and 2 at 2.62 Å) [1 more F at 3.00 Å]", "F1": "1 Sb at 2.16 Å and 1 Sn at 2.29 Å (Sb–F–Sn 152°)", "F2": "1 Sb at 2.01 Å", "F3": "2 Sb at 2.03 and 2.62 Å and 1 Sn at 2.52 Å"}, "shortest_distances_of_other_pairs_Å": {"Sn–Sb": 3.64, "Sb–Sb": 3.92}, "lowest_mixture_of_other_formulas": [{"formula": "SnSbF5", "space_group": "Pbcm", "share_of_atoms": 0.636, "formation_energy_eV_per_atom": -2.488, "structure_is_by_analogy": true}, {"formula": "SbF3", "space_group": "Ama2", "share_of_atoms": 0.364, "formation_energy_eV_per_atom": -2.51, "structure_is_from": "the Materials Project"}], "energy_above_that_mixture_meV_per_atom": 120}, "notes_on_the_results": {"notes": ["DFT reaches this structure both by itself and after a learned potential has taken the relaxation's first steps. No distortion of lower symmetry was looked for, except any that an order of spins or orbitals brings, so the crystal may be unstable against one.", "Through its 6 F, Sn shares edges with 2 Sb, and corners with 6 Sb. Through its 6 F, Sb shares edges with 1 Sn and 2 Sb, and corners with 3 Sn.", "The strongest bonds, judged by their lengths, form chains, and the shortest contact between those is F–F at 2.59 Å.", "The formation energy is relative to grey Sn, rhombohedral Sb and F₂ molecules.", "No moments survive from a start with parallel spins.", "The band gap is direct, at the zone-boundary point k = (0, 0, 0.5). Here k is in the reciprocal axes of the conventional cell."]}, "run_times": {"relaxation_and_ground_state": ["The learned potential PET-MAD, first guess at the structure, which DFT may not use (11 atoms): 12 s on 4 vCPUs (AMD EPYC).", "Our DFT code, r²SCAN+rVV10 single point, 3 runs (11 atoms): from 6 s (36 k-points) to 12 s (54 k-points, spin-polarised) on 4 vCPUs (AMD EPYC), summing to 28 s.", "Our DFT code, r²SCAN+rVV10 relaxation, 2 runs (11 atoms): 8 s (200 k-points, 2 steps) and 11 s (45 k-points, 11 steps) on 16 vCPUs (AMD EPYC).", "Our DFT code, r²SCAN+rVV10 relaxation, 2 runs (11 atoms): 13 s (36 k-points, 6 steps) and 16 s (30 k-points, 8 steps) on 4 vCPUs (AMD EPYC).", "Our DFT code, r²SCAN+rVV10 single point with band energies (11 atoms, 60 k-points, bands at 117 k-points): 6 s on 16 vCPUs (AMD EPYC).", "Our DFT code, r²SCAN+rVV10 single point with band energies, 2 runs (11 atoms, 60 k-points): 9 s (bands at 25 k-points) and 10 s (bands at 16 k-points) on 4 vCPUs (AMD EPYC).", "Our DFT code, r²SCAN+rVV10+SOC single point with band energies (11 atoms, 36 k-points, bands at 11 k-points): 9 s on 16 vCPUs (AMD EPYC).", "Together these used 15 vCPU-minutes."]}}